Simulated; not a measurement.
{"formula": "Er3Os", "space_group": "Pnma", "property": "Mössbauer parameters", "of": {"nucleus": "189Os"}, "method": {"name": "r²SCAN", "program": "our DFT code", "known_error": "These runs use's own PAW data, which differ from the ground state's."}, "notes": ["The parameters are for atoms at rest. Velocities are for the γ ray of 36.2 keV. The coupling is eQVzz, for the ground level's tabulated quadrupole moment Q of +860 mb (Stone, IAEA, INDC(NDS)-0833, 2021).", "The isomer shift is against a source of ¹⁸⁹Ir, from the density at the nucleus by a straight line that is fitted to the measured shifts of 5 sites. So few sites, none of them in an alloy, make the known error itself unsure, and three of them are complex ions, which we calculated in salts of our own choice. We haven't compared this nucleus's calculated couplings with measured ones. Any hyperfine field from the 4f moments of Er is left out.", "Spin–orbit coupling is left out, which can move the gradients at and beside Os. In our tests it moved some heavy elements' by next to nothing, and Bi's in Bi₂Se₃ by over half.", "The remaining notes are on the crystal's structure and ground state.", "Er is calculated as trivalent, with its 4f electrons held in the core, so their moment and levels are left out. Its PAW file is pslibrary's, regenerated with an added f projector that was set by agreement with VASP.", "The ground state's values with spin–orbit coupling are our DFT code's without it, plus the changes that VASP finds in r²SCAN, since our DFT code can't add it with our PAW files that hold 4f electrons in the core."], "structure": {"cell": {"a": 7.306, "b": 8.899, "c": 6.245}, "sites": [["Er", "4c", 0.0411, 0.25, 0.1271], ["Er", "8d", 0.1739, 0.0628, 0.6686], ["Os", "4c", 0.3835, 0.25, 0.9643]], "relaxed_in": "r²SCAN", "starting_structure": "a calculated one from the Materials Project"}, "values": {"sites": {"Os": {"isomer_shift_mm_per_s": -2.4, "quadrupole_coupling_mm_per_s": 9.74, "Vzz_1e21_V_per_m2": 13.7, "asymmetry": 0.19, "Vzz_axis": "along a"}}}, "ground_state": {"method": "r²SCAN", "program": "our DFT code", "energy_above_hull_meV_per_atom": null, "magnetic_order_without_4f_moments": null}, "notes_on_the_results": {"notes": ["By Löwdin's projections in our DFT code, Os's d orbitals hold 7.31 electrons, and dxy + dx²−y² − (dxz + dyz)/2 − dz² is −0.03, with z along the axis of Vzz. These counts move charge from anions to cations, so they compare only between sites with like neighbours, and to about 0.03 electron. A positive imbalance makes Vzz more positive, but uneven p orbitals, which aren't counted, often outweigh it.", "The remaining notes are on the crystal's structure and ground state.", "We don't give the energy above the hull, which is in doubt."]}, "run_times": {"this_property": ["Our DFT code, r²SCAN single point with electric field gradients (16 atoms, 480 k-points): 3.4 min on 4 vCPUs (Intel Xeon).", "Our DFT code, r²SCAN single point with electric field gradients on a coarser k-mesh as a check (16 atoms, 240 k-points): 1.9 min on 4 vCPUs (Intel Xeon).", "Our DFT code, r²SCAN single point (16 atoms, 240 k-points): 15 s on 16 vCPUs (AMD EPYC).", "Together these used 25 vCPU-minutes."]}}